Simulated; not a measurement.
{"formula": "Cu2HfGa", "space_group": "Fm-3m", "property": "Bader charges", "method": {"name": "r²SCAN, with Bader's analysis of the density", "program": "our DFT code", "known_error": "In our tests on over 100 crystals, our DFT code's and VASP's mean charges of an element differed by 0.01 e in the median, and by about 0.3 e at most, in perchlorates, where our DFT code's match a calculation with all the electrons."}, "notes": ["A Bader charge is not an oxidation state: in a salt it's usually smaller, and in an alloy it also counts how the atoms share the space.", "Our own script averages the atoms' charges, and gives any maximum of the density on a bond between two like atoms of a non-metal or metalloid to those atoms.", "Electrons between the atoms, as in an electride, count as an atom's unless the density has a maximum there.", "The values leave out spin–orbit coupling."], "values": {"mean_charges_e": {"Cu": -0.67, "Hf": 1.51, "Ga": -0.17}, "mean_basin_volumes_Å3": {"Cu": 14.6, "Hf": 13.5, "Ga": 15.3}}, "structure": {"cell": {"a": 6.141}, "sites": [["Cu", "8c", 0.25, 0.25, 0.25], ["Hf", "4a", 0, 0, 0], ["Ga", "4b", 0.5, 0.5, 0.5]], "relaxed_in": "r²SCAN", "starting_structure": "a calculated one from the Alexandria database"}, "ground_state": {"method": "r²SCAN", "program": "our DFT code", "energy_above_hull_meV_per_atom": 72, "magnetic_order": "none"}, "notes_on_the_results": {"notes": ["The remaining notes are on the crystal's structure and ground state.", "Another structure of this formula, one from Alexandria in space group P6_3/mmc, lies 46 meV per atom below the crystal."]}, "run_times": {"this_property": ["Our DFT code, r²SCAN single point with Bader charges (4 atoms, 15×15×15 k-mesh): 23 s on 4 vCPUs (Intel Xeon)."]}}